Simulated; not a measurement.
{"material": "amorphous Ge₀.₉Al₀.₁O₁.₆₇N₀.₁₉ on Si", "family": "amorphous insulators on silicon, germanium and other cubic channels", "design": {"channel": "Si", "host": "Ge", "guest": "Al", "share": 0.1, "nitrogen": 0.1}, "what": "one cell of amorphous Ge₀.₉Al₀.₁O₁.₆₇N₀.₁₉", "formula": "Al4Ge37N8O68", "method": "Quenched from the melt with the learned potential PET-MAD, which also gave the vibrations, and relaxed with its cell in r²SCAN (our DFT code). The gap with vibrations is from one snapshot, so its difference from the gap at rest is noisy. A gap is at Γ. It passes over one filled level for every 20 anions, and up to as many empty ones that are spread over fewer than ten atoms. The optical permittivity is from r²SCAN in VASP.", "check_against_measurements": {"summary": "This method failed its check, against internal photoemission from one group on 12 channels and photoemission from seven groups on silicon. Between channels, a change in the insulator's conduction edge over the channel's valence edge was 0.68 eV off (root mean square), where 0.5 was allowed and predicting no change gives 0.70. A change of insulator was 0.69 eV off for electrons, against 0.64, and 0.87 for holes, against 0.92. Without silica, both were about twice as far off as predicting no change. Against internal photoemission, the conduction edges of insulators other than silica lay 0.5 eV too low on silicon, on average, and 0.5 eV too high on germanium. Barriers for holes were 0.7 eV too high on average, and Al₂O₃'s and HfO₂'s on silicon 0.9 to 2.3 eV too high. Nine of the alloy channels weren't compared, SiGe among them. The channel's gap, which the barrier for electrons subtracts, is unchecked, as are the density, the permittivity and the bonds.", "properties": {}}, "caveats": ["By our own rule, a cell is partly crystallised if its cations' strongest Bragg peak is over half a perfect crystal's. Glassy ones have 0.15 to 0.4 of it, and some lie between.", "The hybrid's gaps of these glasses can miss those of real films by about 2 eV either way. Silica's is 9.9 eV against a measured 8.9 (Afanas'ev and Stesmans, 2000)."], "quench_ps": 13.8, "partly_crystallised": false, "density_g_cm3": 3.404, "optical_permittivity_zz": 2.619, "gap_ev": {"r2scan": 3.068, "hse06": 4.057, "dielectric_dependent_pbe0": 6.045, "dielectric_dependent_pbe0_with_vibrations": 5.884}, "cations": {"Al": {"anions_around": 4.0, "median_bond_angstrom": 1.756}, "Ge": {"anions_around": 3.919, "median_bond_angstrom": 1.759}}, "largest_force_left_ev_angstrom": 0.046, "structure_from_learned_potential": {"lattice_angstrom": [[12.438, 0.0, 0.0], [0.0, 12.438, 0.0], [0.0, 0.0, 12.438]], "sites_fractional": [["O", 0.727, 0.1247, 0.4163], ["O", 0.9382, 0.1567, 0.5013], ["O", 0.9538, 0.3881, 0.4074], ["O", 0.3002, 0.8333, 0.2885], ["Ge", 0.7407, 0.6622, 0.9223], ["Ge", 0.2569, 0.7863, 0.6618], ["Ge", 0.9655, 0.3944, 0.7566], ["Ge", 0.9479, 0.7552, 0.3741], ["O", 0.9473, 0.0133, 0.3351], ["O", 0.4507, 0.176, 0.8728], ["O", 0.4241, 0.9908, 0.0611], ["Ge", 0.3851, 0.0515, 0.94], ["O", 0.53, 0.9911, 0.3923], ["O", 0.5241, 0.6683, 0.649], ["Ge", 0.7915, 0.2001, 0.7671], ["Ge", 0.9956, 0.5713, 0.9345], ["Ge", 0.5475, 0.8574, 0.3504], ["O", 0.916, 0.4981, 0.6727], ["O", 0.7683, 0.6822, 0.6742], ["Ge", 0.1813, 0.3241, 0.6379], ["O", 0.6886, 0.8363, 0.3682], ["Ge", 0.4781, 0.4501, 0.7609], ["O", 0.9904, 0.8959, 0.858], ["Ge", 0.3221, 0.7097, 0.2222], ["O", 0.0095, 0.9883, 0.654], ["O", 0.8638, 0.313, 0.8094], ["Ge", 0.2641, 0.5501, 0.5608], ["O", 0.6421, 0.3787, 0.2239], ["O", 0.894, 0.8084, 0.2557], ["O", 0.4822, 0.77, 0.4406], ["O", 0.7673, 0.8009, 0.916], ["O", 0.8699, 0.6098, 0.863], ["O", 0.9831, 0.6098, 0.3582], ["Ge", 0.4472, 0.5242, 0.3768], ["O", 0.4745, 0.3215, 0.685], ["O", 0.6454, 0.4891, 0.635], ["N", 0.178, 0.6712, 0.2321], ["O", 0.5633, 0.8273, 0.9919], ["O", 0.5464, 0.1903, 0.2992], ["Ge", 0.7627, 0.056, 0.1252], ["Ge", 0.5709, 0.2585, 0.9098], ["Ge", 0.3756, 0.9811, 0.7051], ["O", 0.1386, 0.439, 0.2993], ["Ge", 0.8818, 0.5003, 0.3643], ["N", 0.309, 0.1771, 0.2548], ["O", 0.0695, 0.6891, 0.9281], ["O", 0.674, 0.0079, 0.2245], ["O", 0.7828, 0.3926, 0.0484], ["Ge", 0.6237, 0.0794, 0.3341], ["O", 0.1386, 0.0519, 0.4751], ["Ge", 0.5687, 0.3225, 0.3324], ["Ge", 0.3994, 0.2155, 0.7276], ["Ge", 0.1329, 0.5777, 0.3294], ["O", 0.2343, 0.4524, 0.6561], ["N", 0.8049, 0.5241, 0.2452], ["O", 0.4397, 0.0967, 0.6591], ["O", 0.1963, 0.8101, 0.7884], ["O", 0.6435, 0.3409, 0.4521], ["Ge", 0.6959, 0.9421, 0.6803], ["Al", 0.1591, 0.8204, 0.2792], ["N", 0.3848, 0.8564, 0.6372], ["Ge", 0.0629, 0.7809, 0.8201], ["O", 0.0567, 0.1221, 0.8297], ["Ge", 0.1335, 0.977, 0.5927], ["O", 0.0734, 0.8082, 0.3907], ["O", 0.7011, 0.0198, 0.0017], ["O", 0.1665, 0.5833, 0.4676], ["O", 0.7957, 0.5254, 0.4723], ["Ge", 0.6689, 0.471, 0.4999], ["O", 0.885, 0.9864, 0.116], ["N", 0.2551, 0.2356, 0.7289], ["O", 0.6378, 0.9483, 0.8036], ["Ge", 0.9609, 0.9307, 0.2189], ["Ge", 0.9759, 0.0188, 0.7885], ["O", 0.7538, 0.6167, 0.0525], ["O", 0.781, 0.1898, 0.1518], ["Al", 0.6429, 0.6169, 0.6994], ["O", 0.3895, 0.5283, 0.5025], ["O", 0.23, 0.0188, 0.7], ["N", 0.7964, 0.9732, 0.5786], ["O", 0.2821, 0.6525, 0.6528], ["O", 0.8614, 0.7666, 0.485], ["Ge", 0.4647, 0.8547, 0.0902], ["Ge", 0.8344, 0.5081, 0.1031], ["Ge", 0.8882, 0.629, 0.7136], ["Al", 0.1917, 0.1255, 0.8057], ["Ge", 0.5017, 0.7851, 0.5814], ["Ge", 0.0265, 0.1056, 0.4042], ["O", 0.4105, 0.9565, 0.8389], ["O", 0.0941, 0.908, 0.1905], ["O", 0.6665, 0.1983, 0.8266], ["Ge", 0.0857, 0.3394, 0.3859], ["Ge", 0.6497, 0.5462, 0.2314], ["O", 0.0382, 0.461, 0.8596], ["O", 0.4058, 0.6064, 0.2732], ["Ge", 0.7484, 0.8524, 0.4934], ["O", 0.0479, 0.3123, 0.6815], ["N", 0.3281, 0.1865, 0.1697], ["O", 0.168, 0.8443, 0.5701], ["O", 0.5353, 0.3894, 0.88], ["O", 0.8428, 0.0673, 0.7929], ["Al", 0.702, 0.2988, 0.1147], ["O", 0.5952, 0.2435, 0.043], ["O", 0.0715, 0.2129, 0.3249], ["O", 0.5908, 0.5456, 0.3974], ["O", 0.9682, 0.5361, 0.0658], ["Ge", 0.8082, 0.1136, 0.5288], ["O", 0.0002, 0.7132, 0.7107], ["O", 0.1706, 0.313, 0.4964], ["Ge", 0.6699, 0.9011, 0.937], ["O", 0.2558, 0.0945, 0.9255], ["O", 0.5245, 0.8303, 0.2161], ["O", 0.7647, 0.202, 0.6288], ["O", 0.4448, 0.3896, 0.335], ["O", 0.3696, 0.7496, 0.0916], ["O", 0.6428, 0.6116, 0.8409], ["N", 0.6327, 0.8515, 0.5902]]}, "structure_after_r2scan": {"lattice_angstrom": [[12.69, 0.143, 0.024], [0.143, 12.611, 0.32], [0.024, 0.32, 12.188]], "sites_fractional": [["O", 0.7314, 0.1409, 0.409], ["O", 0.9322, 0.1521, 0.5096], ["O", 0.9538, 0.4023, 0.444], ["O", 0.2885, 0.8386, 0.3071], ["Ge", 0.7397, 0.6415, 0.9425], ["Ge", 0.2656, 0.7841, 0.6463], ["Ge", 0.9621, 0.3886, 0.7585], ["Ge", 0.9376, 0.7634, 0.3924], ["O", 0.9483, 0.0319, 0.33], ["O", 0.4583, 0.1785, 0.8606], ["O", 0.4328, 0.0037, 0.0645], ["Ge", 0.3945, 0.0599, 0.9372], ["O", 0.5381, 0.0023, 0.3978], ["O", 0.5243, 0.6601, 0.6567], ["Ge", 0.7968, 0.1932, 0.7621], ["Ge", 0.9967, 0.5624, 0.9332], ["Ge", 0.5543, 0.8683, 0.3614], ["O", 0.9139, 0.4973, 0.6758], ["O", 0.7594, 0.6667, 0.6752], ["Ge", 0.1811, 0.3304, 0.6423], ["O", 0.6884, 0.8351, 0.3839], ["Ge", 0.4771, 0.4389, 0.7112], ["O", 0.9938, 0.8829, 0.8552], ["Ge", 0.3154, 0.7252, 0.2339], ["O", 0.0188, 0.969, 0.6498], ["O", 0.8625, 0.3057, 0.8049], ["Ge", 0.2529, 0.5472, 0.5529], ["O", 0.6584, 0.3814, 0.2005], ["O", 0.8897, 0.8253, 0.2712], ["O", 0.4779, 0.7852, 0.4488], ["O", 0.7579, 0.763, 0.9973], ["O", 0.8676, 0.6049, 0.8721], ["O", 0.969, 0.6201, 0.3643], ["Ge", 0.4443, 0.5292, 0.373], ["O", 0.4754, 0.3062, 0.6496], ["O", 0.6369, 0.4795, 0.6452], ["N", 0.1747, 0.6838, 0.2469], ["O", 0.5523, 0.8272, 0.9951], ["O", 0.5563, 0.2036, 0.293], ["Ge", 0.7574, 0.0424, 0.1221], ["Ge", 0.576, 0.2623, 0.8897], ["Ge", 0.3786, 0.9753, 0.7057], ["O", 0.1126, 0.4533, 0.2985], ["Ge", 0.879, 0.5061, 0.3821], ["N", 0.3057, 0.2617, 0.1749], ["O", 0.0723, 0.6736, 0.9176], ["O", 0.6761, 0.0059, 0.2339], ["O", 0.827, 0.3596, 0.0517], ["Ge", 0.6295, 0.0886, 0.3354], ["O", 0.1357, 0.0671, 0.4723], ["Ge", 0.583, 0.3342, 0.3161], ["Ge", 0.3991, 0.2108, 0.7108], ["Ge", 0.1167, 0.587, 0.3357], ["O", 0.2246, 0.459, 0.6633], ["N", 0.8215, 0.5008, 0.2501], ["O", 0.4285, 0.0922, 0.6462], ["O", 0.1888, 0.7885, 0.7667], ["O", 0.6507, 0.3586, 0.4384], ["Ge", 0.6567, 0.9689, 0.6945], ["Al", 0.1513, 0.8256, 0.2987], ["N", 0.3914, 0.8473, 0.6553], ["Ge", 0.0587, 0.7702, 0.8077], ["O", 0.0653, 0.1041, 0.8204], ["Ge", 0.1414, 0.9814, 0.5882], ["O", 0.0631, 0.8062, 0.4088], ["O", 0.6939, 0.9967, 0.0069], ["O", 0.1384, 0.5756, 0.479], ["O", 0.7788, 0.5391, 0.4729], ["Ge", 0.6566, 0.4801, 0.5024], ["O", 0.8845, 0.9861, 0.113], ["N", 0.2581, 0.2331, 0.7227], ["O", 0.702, 0.8752, 0.8121], ["Ge", 0.9596, 0.9403, 0.2246], ["Ge", 0.9808, 0.0084, 0.7825], ["O", 0.7474, 0.5552, 0.0626], ["O", 0.7695, 0.1744, 0.1396], ["Al", 0.6397, 0.6084, 0.712], ["O", 0.349, 0.493, 0.4699], ["O", 0.2336, 0.0143, 0.7003], ["N", 0.781, 0.975, 0.585], ["O", 0.3009, 0.66, 0.6067], ["O", 0.8551, 0.7674, 0.5049], ["Ge", 0.4651, 0.8655, 0.0975], ["Ge", 0.8618, 0.4705, 0.1144], ["Ge", 0.8807, 0.6248, 0.7146], ["Al", 0.1964, 0.1196, 0.8005], ["Ge", 0.5083, 0.7837, 0.5914], ["Ge", 0.0187, 0.118, 0.4064], ["O", 0.4178, 0.9619, 0.8428], ["O", 0.0903, 0.9135, 0.2022], ["O", 0.6799, 0.1897, 0.8358], ["Ge", 0.0763, 0.3522, 0.3967], ["Ge", 0.6777, 0.5435, 0.2112], ["O", 0.0293, 0.4482, 0.8661], ["O", 0.4076, 0.6247, 0.2733], ["Ge", 0.7406, 0.8562, 0.5162], ["O", 0.0516, 0.3126, 0.6885], ["N", 0.3509, 0.2291, 0.1075], ["O", 0.196, 0.8631, 0.548], ["O", 0.5389, 0.3864, 0.8374], ["O", 0.8562, 0.0674, 0.7954], ["Al", 0.7123, 0.293, 0.0977], ["O", 0.598, 0.2691, 0.0263], ["O", 0.0568, 0.234, 0.3315], ["O", 0.5621, 0.5644, 0.4348], ["O", 0.9778, 0.5326, 0.0717], ["Ge", 0.8022, 0.1069, 0.5301], ["O", 0.9886, 0.7071, 0.705], ["O", 0.1714, 0.324, 0.4983], ["Ge", 0.6762, 0.8743, 0.9497], ["O", 0.2656, 0.0984, 0.9215], ["O", 0.5206, 0.8438, 0.2272], ["O", 0.765, 0.204, 0.6239], ["O", 0.4666, 0.41, 0.3077], ["O", 0.3606, 0.7756, 0.1026], ["O", 0.6453, 0.6022, 0.8566], ["N", 0.6273, 0.852, 0.6071]]}, "run_times": ["r²SCAN and HSE06 on the channel's crystal in our DFT code (8 atoms): 26 s on 16 vCPUs (Intel Xeon).", "melt, quench and vibrations of the glass with PET-MAD, 6 runs (117 atoms): 1,802 to 2,969 s each on 4 vCPUs (AMD EPYC, Intel Xeon).", "r²SCAN relaxation of the glass in our DFT code, 6 runs (117 atoms): 127 to 879 s each on 16 vCPUs (AMD EPYC, Intel Xeon).", "levels of the glass in our DFT code, once with HSE06 and twice with dielectric-dependent PBE0, 6 runs (117 atoms): 381 to 1,161 s each on 16 vCPUs (AMD EPYC, Intel Xeon).", "melt and quench of the insulator on the channel with PET-MAD, 10 runs (229 atoms): 546 to 2,068 s each on 16 vCPUs (AMD EPYC, Intel Xeon).", "r²SCAN relaxation of the stack in our DFT code, 10 runs (229 atoms): 94 to 533 s each on 16 vCPUs (AMD EPYC, Intel Xeon)."]}